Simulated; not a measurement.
{"formula": "BaSr4Tl5", "space_group": "P4/mmm", "property": "Bader charges", "method": {"name": "r²SCAN, with Bader's analysis of the density", "program": "our DFT code", "known_error": "In our tests on over 100 crystals, our DFT code's and VASP's mean charges of an element differed by 0.01 e in the median, and by about 0.3 e at most, in perchlorates, where our DFT code's match a calculation with all the electrons."}, "notes": ["Sites are numbered by element in the order of the structure's list, and are given only where an element's atoms differ by 0.05 e or more.", "A Bader charge is not an oxidation state: in a salt it's usually smaller, and in an alloy it also counts how the atoms share the space.", "Our own script averages the atoms' charges, and gives any maximum of the density on a bond between two like atoms of a non-metal or metalloid to those atoms.", "The values leave out spin–orbit coupling.", "The remaining notes are on the crystal's structure and ground state.", "The ground state's two gaps alone don't show whether spin–orbit coupling has inverted the bands.", "r²SCAN can choose the wrong magnetic order, or give one to a crystal that really has none."], "caution": "The crystal's structure or ground state is in some doubt; see the notes after the results.", "values": {"mean_charges_e": {"Ba": 1.15, "Sr": 1.31, "Tl": -1.28}, "charges_of_unlike_sites_e": {"Tl1": -1.32, "Tl2": -1.24, "Tl3": -1.3}, "mean_basin_volumes_Å3": {"Ba": 30.9, "Sr": 22.3, "Tl": 46.2}}, "structure": {"cell": {"a": 4.122, "c": 20.661}, "sites": [["Ba", "1a", 0, 0, 0], ["Sr", "2g", 0, 0, 0.2051], ["Sr", "2g", 0, 0, 0.4014], ["Tl", "1d", 0.5, 0.5, 0.5], ["Tl", "2h", 0.5, 0.5, 0.1097], ["Tl", "2h", 0.5, 0.5, 0.3026]], "relaxed_in": "r²SCAN", "starting_structure": "a calculated one from the Alexandria database"}, "ground_state": {"method": "r²SCAN", "program": "our DFT code", "energy_above_hull_meV_per_atom": 0, "magnetic_order": "antiferromagnetic"}, "notes_on_the_results": {"notes": ["The remaining notes are on the crystal's structure and ground state.", "In r²SCAN, a gap as narrow as this crystal's is often half the real one, or less."]}, "run_times": {"this_property": ["Our DFT code, r²SCAN single point with Bader charges (20 atoms, 81 k-points, spin-polarised): 97 s on 16 vCPUs (Intel Xeon)."]}}